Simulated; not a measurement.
{"formula": "MgZn3Se4", "space_group": "I-42m", "property": "vacancy", "of": {"defect": "Mg vacancy", "charge": 0}, "method": {"name": "r²SCAN supercell, relaxed in a fixed cell", "program": "dft", "known_error": "In 25 pure metals the vacancy's energy was 0.3 eV from the measured one on average and up to 1.1 eV off, and five vacancies other than O's in compounds with a gap were 0.2 to 1.1 eV too low; no alloy or metallic compound was checked, and of magnetic compounds only two oxides, whose O vacancies were 0.3 and 0.9 eV too high."}, "notes": ["It is in a supercell of 64 atoms that repeats every 11.5 Å.", "In the compound the chemical potential of Mg is at most its element's, and wherever it is lower, the vacancy costs less by as much.", "Only the neutral defect was calculated, though in a crystal with a gap a charged one may cost less.", "The remaining notes are on the crystal's structure and ground state.", "The gap in r²SCAN is typically 20 to 30% too narrow, by our tests."], "values": {"formation_energy_with_its_atom_put_in_its_element_eV": 5.18, "the_same_with_no_atom_moved_eV": 5.31, "element_as": "hcp Mg (space group P6_3/mmc)", "change_of_net_moment_muB": null}, "structure": {"cell": {"a": 5.739, "c": 11.464}, "sites": [["Mg", "2a", 0, 0, 0], ["Zn", "2b", 0, 0, 0.5], ["Zn", "4d", 0, 0.5, 0.25], ["Se", "8i", 0.2422, 0.2422, 0.3718]], "relaxed_in": "r²SCAN", "starting_structure": "a calculated one from the Alexandria database"}, "ground_state": {"method": "r²SCAN", "program": "dft", "energy_above_hull_meV_per_atom": 11, "magnetic_order": "none"}, "notes_on_the_results": {"notes": ["Relaxing moves the nearest atoms: 4 Se by 0.16 to 0.57 Å inwards. The only distance that shortens by 0.4 Å or more, to under 3.6 Å, is Se–Se, from 4.17 to 2.43 Å.", "It has no moment. A state with another net moment lies within 0.02 eV of this one, so its moment is unsure. The crystal's gap in r²SCAN is 2.18 eV, and the vacancy leaves no level deep in it, and no free electrons or holes. Its empty levels lie down to about 0.3 eV under the conduction band, and its filled levels lie up to about 0.1 eV above the valence band.", "A learned potential (PET-OMat) gave DFT its first guess, and found no other low minimum by pushing the atoms around this vacancy. Two further starting structures for DFT had a new bond between two of the vacancy's anions. One of those gave the lowest form. Also relaxed: the same site from its first guess, 0.02 eV higher (its largest move is Se's 0.16 Å); the same site from a starting structure with bonded anions, 0.14 eV higher (its largest move is Se's 0.88 Å and its shortest new contact is Se–Se at 2.43 Å)."]}, "run_times": {"this_property": ["The learned potential PET-OMat, relaxations of a supercell with a vacancy (63 atoms, 1 defect position): 27 s on 16 vCPUs (AMD EPYC).", "r²SCAN relaxation in a fixed cell, 3 runs (63 atoms, 9 k-points): from 37 s (4 steps) to 73 s (6 steps) on 16 vCPUs (AMD EPYC), summing to 2.8 min.", "r²SCAN relaxation in a fixed cell (64 atoms, 9 k-points, 6 steps): 4.1 min on 4 vCPUs (Intel Xeon).", "r²SCAN single point, 8 runs (63 atoms): from 22 s (9 k-points) to 86 s (9 k-points, spin-polarised) on 16 vCPUs (AMD EPYC), summing to 8.2 min.", "r²SCAN single point, 5 runs: from 4 s (8 atoms, 128 k-points) to 9.0 min (63 atoms, 16 k-points) on 4 vCPUs, summing to 16 min.", "Together these used 4.4 vCPU-hours.", "Its runs, timed or not, include those on the perfect crystal, but not any shared ones behind its element's energy."]}}